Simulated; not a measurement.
{"formula": "Sc2In3UTe6", "space_group": "C2/m", "property": "Bader charges", "method": {"name": "r²SCAN+rVV10, with Bader's analysis of the density", "program": "our DFT code", "known_error": "In our tests on over 100 crystals, our DFT code's and VASP's mean charges of an element differed by 0.01 e in the median, and by about 0.3 e at most, in perchlorates, where our DFT code's match a calculation with all the electrons."}, "notes": ["A Bader charge is not an oxidation state: in a salt it's usually smaller, and in an alloy it also counts how the atoms share the space.", "Our own script averages the atoms' charges, and gives any maximum of the density on a bond between two like atoms of a non-metal or metalloid to those atoms.", "Electrons between the atoms, as in an electride, count as an atom's unless the density has a maximum there.", "The values leave out spin–orbit coupling.", "The remaining notes are on the crystal's structure and ground state.", "A partly filled 5f shell has several states in r²SCAN, and a calculation can end in one that is up to 0.1 eV per atom above the lowest, with another gap and another ranking of the magnetic orders. In our tests, r²SCAN's volumes for metals with moments on uranium ran from 4% too small to 7% too large.", "DFT can miss strong correlation in the 5f bands of uranium, so the real states at the Fermi level may be quite different.", "r²SCAN+rVV10 can give a metal moments that are too large, or that the real one lacks, and can choose the wrong order."], "caution": "The crystal's structure or ground state is in some doubt; see the notes after the results.", "structure": {"cell": {"a": 7.446, "b": 12.851, "c": 8.345, "beta": 107.23}, "sites": [["Sc", "4g", 0, 0.1676, 0], ["In", "2c", 0, 0, 0.5], ["In", "4h", 0, 0.34, 0.5], ["U", "2b", 0, 0.5, 0], ["Te", "4i", 0.2184, 0, 0.2115], ["Te", "8j", 0.2485, 0.3245, 0.2186]], "relaxed_in": "r²SCAN+rVV10", "starting_structure": "a calculated one from the Alexandria database"}, "values": {"mean_charges_e": {"Sc": 1.66, "In": 0.56, "U": 1.67, "Te": -1.11}, "mean_basin_volumes_Å3": {"Sc": 12.3, "In": 29.0, "U": 24.0, "Te": 41.0}}, "ground_state": {"method": "r²SCAN+rVV10", "program": "our DFT code", "energy_above_hull_meV_per_atom": 50, "magnetic_order": "ferromagnetic", "kind_of_order_is_decided_in_this_method": false}, "notes_on_the_results": {"notes": ["The remaining notes are on the crystal's structure and ground state.", "The ground state's moments on uranium are the spins alone, without the orbital moments that spin–orbit coupling brings. The real moments on uranium, and their order, may be quite different, and in many such metals they vanish.", "The magnetic order is undecided, since the lowest states are too close to rank with confidence.", "The ground state's bands, in r²SCAN+rVV10, touch or overlap only slightly, and that functional can close a real gap."]}, "run_times": {"this_property": ["Our DFT code, r²SCAN+rVV10 single point with Bader charges, with its SCF unconverged (24 atoms, 120 k-points, spin-polarised): 38 min on 16 vCPUs (Intel Xeon).", "Our DFT code, r²SCAN+rVV10 single point with Bader charges (24 atoms, 120 k-points, spin-polarised): 42 min on 32 vCPUs (Intel Xeon).", "Together these used 32 vCPU-hours."]}}